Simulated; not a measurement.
{"formula": "Cs2CaF4", "space_group": "I4/mmm", "property": "Bader charges", "method": {"name": "r²SCAN, with Bader's analysis of the density", "program": "our DFT code", "known_error": "In our tests on over 100 crystals, our DFT code's and VASP's mean charges of an element differed by 0.01 e in the median, and by about 0.3 e at most, in perchlorates, where our DFT code's match a calculation with all the electrons."}, "notes": ["A Bader charge is not an oxidation state: in a salt it's usually smaller, and in an alloy it also counts how the atoms share the space.", "Our own script averages the atoms' charges, and gives any maximum of the density on a bond between two like atoms of a non-metal or metalloid to those atoms.", "The remaining notes are on the crystal's structure and ground state.", "The gap of a halide in r²SCAN is typically 25 to 35% too narrow, by our tests."], "structure": {"cell": {"a": 4.491, "c": 14.869}, "sites": [["Cs", "4e", 0, 0, 0.3508], ["Ca", "2a", 0, 0, 0], ["F", "4c", 0, 0.5, 0], ["F", "4e", 0, 0, 0.1513]], "relaxed_in": "r²SCAN", "starting_structure": "a calculated one from the Materials Project"}, "values": {"mean_charges_e": {"Cs": 0.9, "Ca": 1.66, "F": -0.87}, "mean_basin_volumes_Å3": {"Cs": 35.3, "Ca": 11.3, "F": 16.8}}, "ground_state": {"method": "r²SCAN", "program": "our DFT code", "energy_above_hull_meV_per_atom": 0, "magnetic_order": "none"}, "run_times": {"this_property": ["Our DFT code, r²SCAN single point with Bader charges (7 atoms, 243 k-points): 6 s on 4 vCPUs (AMD EPYC)."]}}